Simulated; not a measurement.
{"formula": "Ti2Zn3Ga", "space_group": "Pmm2", "property": "plasma frequency and Fermi velocity", "method": {"name": "r²SCAN", "program": "The DFT code and BoltzTraP2 26.3.1", "known_error": "In our tests on 28 metals, its plasma frequencies missed the measured ones by 13% in the median and were mostly too high, most of all in the magnets Fe and FeSn, at 1.7 and 2.6 times the measured."}, "notes": ["BoltzTraP2 interpolated the bands from 392 irreducible k-points. The sums over the Fermi surface are at 300 K, without spin–orbit coupling. The plasma frequency is Drude's, unscreened. All electrons are taken to have one mean free path λ, which isn't calculated. Correlations that make electrons heavier are left out."], "structure": {"cell": {"a": 2.927, "b": 4.214, "c": 7.283}, "sites": [["Ti", "1a", 0, 0, 0], ["Ti", "1b", 0, 0.5, 0.4946], ["Zn", "1c", 0.5, 0, 0.3348], ["Zn", "1c", 0.5, 0, 0.666], ["Zn", "1d", 0.5, 0.5, 0.8263], ["Ga", "1d", 0.5, 0.5, 0.1623]], "relaxed_in": "r²SCAN", "starting_structure": "a calculated one from the Alexandria database"}, "values": {"plasma_frequency_eV": 3.07, "rms_fermi_velocity_1e5_m_per_s": 3.13, "resistivity_times_mean_free_path_1e-16_ohm_m2": 17.1, "lowest_plasma_frequency_eV": 2.31, "highest_plasma_frequency_eV": 4.1, "resistivity_times_mean_free_path_along_best_axis_1e-16_ohm_m2": 10.3, "resistivity_times_mean_free_path_along_worst_axis_1e-16_ohm_m2": 27.7}, "ground_state": {"method": "r²SCAN", "program": "dft", "energy_above_hull_meV_per_atom": 43, "magnetic_order": "none"}, "notes_on_the_results": {"notes": ["The plasma frequency is 4.10 eV along a, 2.50 along b and 2.31 along c, with a root mean square of 3.07. On their own k-mesh, these sums have 0.55 states per eV and atom at the Fermi level.", "The resistivity times λ is 10.3 × 10⁻¹⁶ Ω m² along a, 23.8 along b and 27.7 along c, with a harmonic mean of 17.1."]}, "run_times": {"this_property": ["r²SCAN single point with band energies, 2 runs (6 atoms, 504 k-points): 18 s (bands at 156 k-points) and 30 s (bands at 320 k-points) on 4 vCPUs (AMD EPYC).", "r²SCAN single point with band energies (6 atoms, 504 k-points, bands at 392 k-points): 9 s on 16 vCPUs (AMD EPYC).", "BoltzTraP2, band interpolation and Boltzmann transport, 2 runs (6 atoms, 6 bands): 4 s (156 irreducible k-points) and 5 s (392 irreducible k-points) on 4 vCPUs (AMD EPYC).", "Together these used 6.2 vCPU-minutes."]}}